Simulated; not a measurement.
{"formula": "InVI4", "space_group": "C2/m", "property": "magnetic ground state among collinear orders", "method": {"name": "r²SCAN+U+rVV10 (U = 1 eV on V)", "program": "dft", "known_error": "On oxides and halides with a U in our tests, it told rightly whether a magnet has a net moment or is an antiferromagnet in 158 of 184, missed measured ordered moments by 0.3 μB on average, and gave an order to 10 of 11 that really have none. Its competing phases and elements may have used any of our builds. Put on one zero, their energies agreed within 0.13 meV per atom in nine of ten, but about one magnetic run in fifty ended in another state."}, "notes": ["The moments are spins alone, and a site's is that within a sphere whose radius is about 0.4 of its atom's shortest bond.", "A label such as I1 counts that element's sites, in the structure's order.", "The values with spin–orbit coupling rest on a further run, with no atom moved and the spins started along c. All the others leave it out.", "Moments that are too large can reverse the polarisation's sign, as they do in iron."], "caution": "Some of these results are doubtful; see the notes after them.", "values": {"magnetic_order": "ferromagnetic", "kind_of_order_is_decided_in_this_method": false, "net_moment_μB_per_formula_unit": 2.29, "magnetisation_T": 0.13, "site_moments_μB": {"In": -0.19, "V": 2.64, "I1": -0.07, "I2": -0.09}, "spin_polarisation_at_fermi_level_percent": -11, "with_spin_orbit": {"sizes_of_spin_moments_μB": {"In": 0.17, "V": 2.64}, "net_spin_moment_μB_per_formula_unit": 2.35}, "without_it_on_the_same_k_points": {"sizes_of_spin_moments_μB": {"In": 0.19, "V": 2.64}, "net_spin_moment_μB_per_formula_unit": 2.3}, "list_of_orders": [{"order": "spins opposed in none of the V–V pairs at 4.17 Å, all at 7.19 Å and none at 7.57 Å", "energy_meV_per_magnetic_atom": -1.5}, {"order": "spins opposed in none of the V–V pairs at 4.17 Å, half at 7.19 Å and none at 7.57 Å", "energy_meV_per_magnetic_atom": 0.0}, {"order": "parallel spins", "energy_meV_per_magnetic_atom": 0}, {"order": "spins opposed in all of the V–V pairs at 4.17 Å, half at 7.19 Å and none at 7.57 Å", "energy_meV_per_magnetic_atom": 42}]}, "structure": {"cell": {"a": 13.762, "b": 4.169, "c": 7.576, "beta": 101}, "sites": [["In", "2a", 0, 0, 0], ["V", "2d", 0, 0.5, 0.5], ["I", "4i", 0.1196, 0, 0.3912], ["I", "4i", 0.372, 0, 0.1566]], "relaxed_in": "r²SCAN+U+rVV10 (U = 1 eV on V)", "starting_structure": "a calculated one from the Alexandria database"}, "ground_state": {"method": "r²SCAN+U+rVV10", "program": "dft", "energy_above_hull_meV_per_atom": 52}, "notes_on_the_results": {"notes": ["By their coarse meshes of k-points, the list's energies can be several meV off.", "The polarisation is averaged over about 0.1 eV, and is negative since it favours the minority spin.", "The magnetic order is undecided, since the lowest states are too close to rank with confidence. One of them has opposed spins and no net moment, and the values are for another.", "This is the lowest state found from eight collinear starts. The list's distances and energies, per V, are from rougher runs with fewer k-points, on the structure relaxed from parallel spins. With the full k-points, and relaxed only where that promised a gain, the best other state lies 0.5 meV per V higher. The list leaves out further states, from +53 up.", "The electrons with a U may settle in several states, and this is the lowest that a search found in this cell.", "It isn't a half-metal: the majority spin has a gap of 0.83 eV, but the Fermi level lies 0.28 eV above it.", "The crystal comes out as a metal with its U, which suits insulators: a U favours moments, and an order of charges or orbitals that would open a gap can be missed."]}}